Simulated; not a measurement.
{"material": "amorphous Al₀.₇Mg₀.₃O₁.₃₅ on monolayer WSe₂", "family": "amorphous insulators on monolayer channels", "design": {"channel": "WSe2", "host": "Al", "guest": "Mg", "share": 0.3, "nitrogen": 0}, "what": "one periodic stack of amorphous Al₀.₇Mg₀.₃O₁.₃₅ and monolayer WSe₂, with two interfaces", "formula": "Al44Mg19W12H8O89Se24", "method": "A stack is periodic, with one perfect trigonal prismatic sheet of 12 formula units between the two faces of a film of the insulator. The film was melted and quenched alone by the learned potential PET-MAD, with every mass set to 25 u, and four hydrogens on each face, which extra anions balance (two H₂O in an oxide). Restraints kept it within 21 Å, the anions apart, and each hydrogen on an anion near its face. That potential, with D3's dispersion, laid the sheet on the film and set the stack's height. Then r²SCAN+rVV10 relaxed its atoms for up to about eight steps at Γ, and r²SCAN at one other k-point lined up the sheet and the film's middle by the potentials at their atoms. The insulator's edges are medians over 6 cells of the glass alone, which PET-MAD quenched and r²SCAN relaxed. They are from PBE0 with 1/ε∞ of exact exchange, in one snapshot of PET-MAD's zero-point and 300 K vibrations. The sheet is cut from the 2H crystal, as r²SCAN+rVV10 relaxes that. Its edges are the free sheet's in HSE06, each moved as spin–orbit coupling moves r²SCAN's. The code is our DFT code, but for the crystal, the spin–orbit shifts and the glass's ε∞, which are VASP's.", "check_against_measurements": {"summary": "This method failed its check, against 20 barriers for holes by photoemission on MoS₂ and WS₂ of one or more layers. A change of insulator was 1.31 eV off (root mean square), where 0.5 was allowed and predicting no change gives 1.28. The values were 1.0 eV off, and the worst, one each of TiO₂ and ZnO, 2.5 eV. Three changes of channel on silica were 0.95 eV off, against 0.57. Six conduction edges by internal photoemission were from 0.4 eV too low to 1.4 eV too high. These figures are from before hydrogen was tethered to the anions in the melt. The channel's gap, which the barrier for electrons subtracts, is unchecked, as are the density, the permittivity and the bonds.", "properties": {}}, "caveats": ["The barriers rest on the dipoles of the film's faces, which the potential and the assumed amount of hydrogen set, and the standard errors leave that out. The potential feels no long-range field, and nothing keeps a film unpolarised. So a stack's barriers are for the film's middle, between faces whose own can differ by 2 eV. An insulator that is grown on a sheet may meet it quite differently, and its screening of the sheet's gap isn't included.", "A stack has a gap if r²SCAN gives it over 0.3 eV at its one k-point. The others are averaged in, and the mean is unsound if they are the majority.", "By our own rule, a cell is partly crystallised if its cations' strongest Bragg peak is over half a perfect crystal's. Glassy ones have 0.15 to 0.4 of it, and some lie between.", "The hybrid's gaps of these glasses can miss those of real films by about 2 eV either way. Silica's is 9.9 eV against a measured 8.9 (Afanas'ev and Stesmans, 2000).", "The quick quench leaves defects in some films, such as molecules of water, or silicon with under four anions."], "this_stack": {"electron_barrier_ev": 2.532, "hole_barrier_ev": 2.663, "r2scan_gap_at_one_k_point_ev": 2.288}, "mean_of_all_stacks": {"electron_barrier_ev": 1.828, "hole_barrier_ev": 3.365, "percent_with_a_gap": 100.0}, "partly_crystallised": false, "strongest_bragg_peak_of_the_cations": 0.235, "closest_pair_across_without_hydrogen": {"atoms": "Se–O", "angstrom": 2.93}, "hydrogens_on_no_anion": 0, "oxygens_with_two_or_more_hydrogens": 0, "quench_ps": 15.0, "structure_from_learned_potential": {"lattice_angstrom": [[11.424, 0.0, 0.0], [-5.712, 9.894, 0.0], [0.0, 0.0, 24.67]], "sites_fractional": [["W", 0.1595, 0.6882, 0.0611], ["Se", 0.8255, 0.3549, 0.9931], ["Se", 0.8258, 0.3552, 0.1264], ["W", 0.3256, 0.0205, 0.0616], ["Se", 0.9929, 0.6889, 0.9934], ["Se", 0.9916, 0.6873, 0.1278], ["W", 0.1592, 0.1899, 0.0621], ["Se", 0.8254, 0.854, 0.9932], ["Se", 0.8252, 0.855, 0.1284], ["W", 0.3255, 0.5238, 0.0627], ["Se", 0.9939, 0.1881, 0.9933], ["Se", 0.991, 0.189, 0.1279], ["W", 0.4916, 0.854, 0.0612], ["Se", 0.1609, 0.5228, 0.9937], ["Se", 0.1569, 0.5212, 0.1291], ["W", 0.4923, 0.3563, 0.0618], ["Se", 0.1585, 0.0214, 0.9952], ["Se", 0.1585, 0.0214, 0.1285], ["W", 0.6585, 0.6884, 0.0611], ["Se", 0.3262, 0.3591, 0.9961], ["Se", 0.326, 0.3558, 0.13], ["W", 0.8258, 0.021, 0.0604], ["Se", 0.4914, 0.6878, 0.994], ["Se", 0.4934, 0.6896, 0.1295], ["W", 0.6582, 0.1872, 0.0602], ["Se", 0.3259, 0.8549, 0.9936], ["Se", 0.3255, 0.8542, 0.1289], ["W", 0.825, 0.5225, 0.0602], ["Se", 0.4898, 0.1881, 0.9944], ["Se", 0.4932, 0.1883, 0.1285], ["W", 0.9909, 0.8541, 0.0613], ["Se", 0.6576, 0.5216, 0.9935], ["Se", 0.6597, 0.5223, 0.1284], ["W", 0.9936, 0.3556, 0.0603], ["Se", 0.6583, 0.0202, 0.9932], ["Se", 0.6594, 0.0213, 0.1275], ["O", 0.6493, 0.5331, 0.563], ["O", 0.8302, 0.4788, 0.4954], ["Al", 0.4986, 0.9964, 0.5238], ["O", 0.3786, 0.4242, 0.3864], ["O", 0.1612, 0.3073, 0.5577], ["O", 0.9501, 0.1056, 0.6351], ["Mg", 0.6476, 0.0464, 0.2951], ["Al", 0.5905, 0.2949, 0.3491], ["Al", 0.2187, 0.8819, 0.4442], ["Mg", 0.3655, 0.3281, 0.317], ["O", 0.5365, 0.9737, 0.8241], ["O", 0.0108, 0.6565, 0.3215], ["O", 0.3754, 0.7363, 0.8194], ["Al", 0.9634, 0.2514, 0.6691], ["O", 0.1438, 0.0439, 0.5719], ["O", 0.4957, 0.3232, 0.695], ["O", 0.14, 0.8539, 0.2486], ["O", 0.2997, 0.2232, 0.8941], ["O", 0.8314, 0.7679, 0.3086], ["Al", 0.5647, 0.0419, 0.423], ["Mg", 0.4204, 0.1616, 0.8636], ["O", 0.1339, 0.6855, 0.4343], ["O", 0.0769, 0.4154, 0.64], ["O", 0.4692, 0.6649, 0.4678], ["Al", 0.3438, 0.8723, 0.8056], ["O", 0.1863, 0.1606, 0.6831], ["O", 0.4712, 0.843, 0.5525], ["O", 0.7002, 0.7832, 0.5368], ["Al", 0.0808, 0.1329, 0.7439], ["Al", 0.7208, 0.4696, 0.4456], ["Mg", 0.8404, 0.7769, 0.3985], ["O", 0.5656, 0.1031, 0.3585], ["O", 0.4073, 0.3308, 0.6083], ["Al", 0.2776, 0.359, 0.4427], ["Al", 0.0682, 0.6061, 0.7637], ["O", 0.127, 0.2001, 0.432], ["O", 0.2966, 0.9803, 0.8417], ["O", 0.6258, 0.1438, 0.4816], ["O", 0.6952, 0.0527, 0.5568], ["Mg", 0.6862, 0.1777, 0.6173], ["O", 0.6698, 0.8295, 0.6366], ["O", 0.3344, 0.4623, 0.6852], ["Al", 0.0934, 0.029, 0.4043], ["O", 0.4072, 0.074, 0.5458], ["O", 0.4062, 0.9396, 0.454], ["Al", 0.0094, 0.6776, 0.3909], ["Al", 0.9458, 0.875, 0.7256], ["O", 0.2235, 0.8683, 0.6274], ["Mg", 0.7971, 0.5654, 0.3116], ["O", 0.2029, 0.3404, 0.2905], ["O", 0.6053, 0.1873, 0.7631], ["O", 0.7061, 0.5687, 0.6635], ["O", 0.5831, 0.3144, 0.4216], ["O", 0.9593, 0.1892, 0.3523], ["Al", 0.5598, 0.8333, 0.8002], ["O", 0.6212, 0.2284, 0.8701], ["O", 0.6105, 0.9151, 0.733], ["Mg", 0.6648, 0.6588, 0.7957], ["O", 0.998, 0.3959, 0.2537], ["O", 0.0485, 0.2693, 0.7299], ["Al", 0.3301, 0.5811, 0.7877], ["Mg", 0.2358, 0.5972, 0.4095], ["O", 0.9663, 0.8701, 0.6544], ["Mg", 0.4281, 0.1897, 0.4766], ["Al", 0.5506, 0.3142, 0.7602], ["Al", 0.6378, 0.8768, 0.5712], ["Mg", 0.0157, 0.3049, 0.8036], ["O", 0.1039, 0.174, 0.8141], ["O", 0.5179, 0.0194, 0.6511], ["O", 0.5021, 0.6542, 0.7635], ["Al", 0.1362, 0.4591, 0.2953], ["Al", 0.1733, 0.7584, 0.2982], ["Al", 0.796, 0.5775, 0.7222], ["Mg", 0.5183, 0.723, 0.687], ["Al", 0.419, 0.7589, 0.2986], ["O", 0.7243, 0.1929, 0.2428], ["O", 0.4303, 0.5573, 0.5588], ["O", 0.9917, 0.0586, 0.2492], ["Al", 0.0376, 0.3075, 0.4097], ["O", 0.8274, 0.7279, 0.7536], ["Al", 0.7932, 0.1856, 0.5063], ["Al", 0.7829, 0.49, 0.5617], ["Mg", 0.0488, 0.6436, 0.5177], ["O", 0.6518, 0.9512, 0.4244], ["O", 0.6378, 0.7136, 0.3784], ["Al", 0.6717, 0.1404, 0.8233], ["Al", 0.2738, 0.2884, 0.8321], ["O", 0.2666, 0.4356, 0.8257], ["O", 0.351, 0.3122, 0.4962], ["Mg", 0.7755, 0.9939, 0.6838], ["Al", 0.1298, 0.9047, 0.8159], ["O", 0.1198, 0.0684, 0.3337], ["Mg", 0.0341, 0.7328, 0.6427], ["O", 0.8765, 0.1937, 0.4442], ["Al", 0.2385, 0.9586, 0.566], ["O", 0.9028, 0.9986, 0.7414], ["O", 0.0432, 0.8428, 0.4082], ["O", 0.8309, 0.1555, 0.8275], ["O", 0.5472, 0.7366, 0.2731], ["O", 0.6946, 0.8274, 0.8315], ["Al", 0.0652, 0.0491, 0.6318], ["Mg", 0.3468, 0.658, 0.5316], ["Al", 0.3411, 0.3145, 0.6746], ["O", 0.4265, 0.1899, 0.3153], ["O", 0.1558, 0.5681, 0.5458], ["Al", 0.0731, 0.3999, 0.5658], ["Mg", 0.7649, 0.7201, 0.6064], ["O", 0.996, 0.9012, 0.8553], ["O", 0.3748, 0.9176, 0.7344], ["Al", 0.5849, 0.4139, 0.6289], ["O", 0.0962, 0.4534, 0.3641], ["Al", 0.8372, 0.3645, 0.2648], ["Mg", 0.8697, 0.9956, 0.8247], ["O", 0.6855, 0.3464, 0.6037], ["O", 0.8122, 0.4969, 0.2373], ["Al", 0.8284, 0.0481, 0.3924], ["O", 0.2418, 0.0556, 0.4448], ["O", 0.4066, 0.735, 0.3702], ["O", 0.9114, 0.9642, 0.4159], ["O", 0.972, 0.4588, 0.8045], ["O", 0.1789, 0.4331, 0.4542], ["Mg", 0.1478, 0.1525, 0.5106], ["Al", 0.2276, 0.5291, 0.6764], ["O", 0.145, 0.7595, 0.7991], ["O", 0.8306, 0.5924, 0.3977], ["O", 0.9264, 0.6394, 0.5816], ["Al", 0.357, 0.869, 0.6627], ["O", 0.9669, 0.6139, 0.7104], ["Al", 0.3383, 0.3847, 0.5589], ["O", 0.4507, 0.926, 0.2802], ["O", 0.7875, 0.1762, 0.6796], ["Al", 0.556, 0.0372, 0.7216], ["Al", 0.5778, 0.6171, 0.5156], ["Al", 0.5523, 0.5325, 0.3893], ["O", 0.7563, 0.3622, 0.3253], ["O", 0.5873, 0.4583, 0.3329], ["O", 0.2425, 0.6486, 0.2827], ["O", 0.7416, 0.9643, 0.3279], ["O", 0.2586, 0.8845, 0.35], ["Mg", 0.0135, 0.9093, 0.2839], ["Al", 0.5409, 0.7753, 0.4145], ["Al", 0.0648, 0.1751, 0.3043], ["O", 0.687, 0.476, 0.7745], ["O", 0.3437, 0.7052, 0.6599], ["Al", 0.6928, 0.7963, 0.3108], ["O", 0.1687, 0.8408, 0.5142], ["O", 0.4122, 0.2777, 0.8031], ["O", 0.1925, 0.5633, 0.744], ["O", 0.1045, 0.9695, 0.7559], ["O", 0.6216, 0.55, 0.4562], ["Al", 0.4014, 0.0234, 0.323], ["O", 0.9006, 0.3052, 0.5521], ["H", 0.8768, 0.5573, 0.2112], ["H", 0.7374, 0.168, 0.207], ["H", 0.194, 0.8949, 0.2169], ["H", 0.9619, 0.0788, 0.2159], ["H", 0.2231, 0.1677, 0.9167], ["H", 0.6698, 0.2629, 0.9036], ["H", 0.9661, 0.8515, 0.8887], ["H", 0.8848, 0.4403, 0.8174]]}, "structure_after_r2scan": {"lattice_angstrom": [[11.424, 0.0, 0.0], [-5.712, 9.894, 0.0], [0.0, 0.0, 24.67]], "sites_fractional": [["W", 0.128, 0.694, 0.0592], ["Se", 0.7956, 0.3614, 0.9915], ["Se", 0.7949, 0.3605, 0.1256], ["W", 0.2949, 0.0271, 0.0597], ["Se", 0.9613, 0.6948, 0.9915], ["Se", 0.9609, 0.6938, 0.1267], ["W", 0.129, 0.1955, 0.0603], ["Se", 0.7944, 0.8604, 0.9915], ["Se", 0.7941, 0.8611, 0.1273], ["W", 0.2948, 0.5295, 0.0606], ["Se", 0.9632, 0.1945, 0.9914], ["Se", 0.961, 0.1951, 0.1271], ["W", 0.4616, 0.8602, 0.059], ["Se", 0.1297, 0.5286, 0.9915], ["Se", 0.1267, 0.5279, 0.1278], ["W", 0.4611, 0.3619, 0.06], ["Se", 0.1275, 0.0275, 0.993], ["Se", 0.1286, 0.0275, 0.1274], ["W", 0.6274, 0.6941, 0.0596], ["Se", 0.2948, 0.3646, 0.9933], ["Se", 0.2953, 0.3622, 0.1285], ["W", 0.7951, 0.0276, 0.0589], ["Se", 0.4607, 0.6934, 0.9916], ["Se", 0.4622, 0.6955, 0.128], ["W", 0.6283, 0.193, 0.0589], ["Se", 0.2948, 0.8607, 0.9914], ["Se", 0.2952, 0.8601, 0.1268], ["W", 0.7938, 0.5278, 0.059], ["Se", 0.4613, 0.1945, 0.9927], ["Se", 0.4626, 0.1942, 0.1273], ["W", 0.9607, 0.8608, 0.0597], ["Se", 0.6265, 0.5274, 0.9915], ["Se", 0.6286, 0.5281, 0.1276], ["W", 0.9629, 0.3617, 0.0589], ["Se", 0.6282, 0.0265, 0.9908], ["Se", 0.6277, 0.0263, 0.1264], ["O", 0.6551, 0.5268, 0.5632], ["O", 0.8378, 0.4807, 0.4955], ["Al", 0.4814, 0.9855, 0.5206], ["O", 0.3782, 0.4097, 0.3872], ["O", 0.1659, 0.3146, 0.5616], ["O", 0.9615, 0.1107, 0.6392], ["Mg", 0.654, 0.043, 0.295], ["Al", 0.5951, 0.2886, 0.3507], ["Al", 0.2237, 0.8799, 0.4393], ["Mg", 0.3449, 0.2948, 0.3214], ["O", 0.5503, 0.9771, 0.8249], ["O", 0.0135, 0.6492, 0.3216], ["O", 0.3874, 0.7421, 0.8177], ["Al", 0.968, 0.2529, 0.673], ["O", 0.142, 0.0445, 0.5719], ["O", 0.5044, 0.3247, 0.6962], ["O", 0.1412, 0.8486, 0.2496], ["O", 0.304, 0.2231, 0.8955], ["O", 0.8354, 0.7623, 0.3086], ["Al", 0.5765, 0.0412, 0.4255], ["Mg", 0.4302, 0.1662, 0.8647], ["O", 0.137, 0.6817, 0.434], ["O", 0.0781, 0.4186, 0.6431], ["O", 0.4722, 0.6598, 0.4681], ["Al", 0.3612, 0.882, 0.8035], ["O", 0.1961, 0.1639, 0.6853], ["O", 0.4903, 0.852, 0.5506], ["O", 0.7081, 0.7759, 0.535], ["Al", 0.0899, 0.1358, 0.746], ["Al", 0.724, 0.4637, 0.4465], ["Mg", 0.8438, 0.7723, 0.399], ["O", 0.5739, 0.0973, 0.3602], ["O", 0.414, 0.329, 0.6093], ["Al", 0.2772, 0.3534, 0.444], ["Al", 0.0801, 0.6098, 0.7647], ["O", 0.1273, 0.1935, 0.4342], ["O", 0.3111, 0.9856, 0.8416], ["O", 0.6326, 0.1255, 0.4888], ["O", 0.7461, 0.0532, 0.5609], ["Mg", 0.7045, 0.1771, 0.6135], ["O", 0.679, 0.8248, 0.6355], ["O", 0.3399, 0.4635, 0.6839], ["Al", 0.1, 0.0289, 0.4041], ["O", 0.4025, 0.0735, 0.5428], ["O", 0.411, 0.9348, 0.4519], ["Al", 0.0111, 0.6717, 0.3909], ["Al", 0.9578, 0.8768, 0.7279], ["O", 0.2325, 0.8722, 0.6256], ["Mg", 0.7985, 0.5586, 0.3129], ["O", 0.2022, 0.3359, 0.29], ["O", 0.619, 0.1917, 0.7629], ["O", 0.7159, 0.5664, 0.6638], ["O", 0.59, 0.3027, 0.4241], ["O", 0.9595, 0.1855, 0.3521], ["Al", 0.571, 0.8371, 0.7995], ["O", 0.6284, 0.2287, 0.8711], ["O", 0.6229, 0.9169, 0.7319], ["Mg", 0.6734, 0.6596, 0.7954], ["O", 0.0029, 0.3948, 0.2521], ["O", 0.0538, 0.2704, 0.7331], ["Al", 0.3413, 0.5852, 0.788], ["Mg", 0.2377, 0.5926, 0.4098], ["O", 0.9797, 0.874, 0.6567], ["Mg", 0.422, 0.1894, 0.4754], ["Al", 0.5617, 0.316, 0.761], ["Al", 0.6557, 0.878, 0.5693], ["Mg", 0.0274, 0.3093, 0.8069], ["O", 0.1152, 0.1781, 0.8161], ["O", 0.5312, 0.0221, 0.6468], ["O", 0.5116, 0.6555, 0.7626], ["Al", 0.1399, 0.4569, 0.2946], ["Al", 0.1758, 0.752, 0.2984], ["Al", 0.806, 0.578, 0.7228], ["Mg", 0.5266, 0.7274, 0.6865], ["Al", 0.4232, 0.753, 0.2982], ["O", 0.7369, 0.1887, 0.2421], ["O", 0.4382, 0.5563, 0.5599], ["O", 0.9933, 0.0518, 0.2491], ["Al", 0.0385, 0.305, 0.4089], ["O", 0.8373, 0.7286, 0.7541], ["Al", 0.8055, 0.1776, 0.5092], ["Al", 0.7922, 0.4871, 0.5626], ["Mg", 0.0561, 0.6458, 0.5173], ["O", 0.6572, 0.9445, 0.4233], ["O", 0.6394, 0.7061, 0.3781], ["Al", 0.6822, 0.1439, 0.8238], ["Al", 0.2857, 0.2934, 0.8329], ["O", 0.2796, 0.4414, 0.8273], ["O", 0.3471, 0.3078, 0.4984], ["Mg", 0.7872, 0.9892, 0.6826], ["Al", 0.1436, 0.9082, 0.8167], ["O", 0.1311, 0.0776, 0.3332], ["Mg", 0.0433, 0.7334, 0.6435], ["O", 0.8803, 0.1887, 0.4447], ["Al", 0.2358, 0.9589, 0.5643], ["O", 0.9127, 0.9995, 0.7429], ["O", 0.0475, 0.8399, 0.4051], ["O", 0.8418, 0.1599, 0.8296], ["O", 0.5507, 0.7296, 0.2724], ["O", 0.7035, 0.8279, 0.8317], ["Al", 0.0743, 0.0516, 0.6346], ["Mg", 0.3586, 0.6614, 0.5338], ["Al", 0.3505, 0.3171, 0.6758], ["O", 0.4317, 0.1805, 0.3172], ["O", 0.166, 0.5736, 0.5473], ["Al", 0.0775, 0.4064, 0.569], ["Mg", 0.7698, 0.7131, 0.6056], ["O", 0.0099, 0.902, 0.8571], ["O", 0.3957, 0.93, 0.7327], ["Al", 0.5929, 0.411, 0.6294], ["O", 0.0986, 0.4505, 0.3632], ["Al", 0.8423, 0.3611, 0.2656], ["Mg", 0.8758, 0.9981, 0.825], ["O", 0.695, 0.3438, 0.6049], ["O", 0.8143, 0.4919, 0.238], ["Al", 0.8314, 0.042, 0.3918], ["O", 0.2547, 0.0541, 0.4365], ["O", 0.4092, 0.7261, 0.3697], ["O", 0.9169, 0.9604, 0.4141], ["O", 0.9865, 0.4657, 0.8077], ["O", 0.1782, 0.4274, 0.4538], ["Mg", 0.1297, 0.1573, 0.5155], ["Al", 0.235, 0.5329, 0.6767], ["O", 0.1598, 0.7658, 0.7978], ["O", 0.8333, 0.5877, 0.3984], ["O", 0.9346, 0.6397, 0.5822], ["Al", 0.3689, 0.8774, 0.6621], ["O", 0.9769, 0.6142, 0.7114], ["Al", 0.3425, 0.3838, 0.5613], ["O", 0.4571, 0.9215, 0.2813], ["O", 0.7874, 0.17, 0.6824], ["Al", 0.5845, 0.0509, 0.7164], ["Al", 0.5825, 0.6109, 0.5153], ["Al", 0.5516, 0.5242, 0.3887], ["O", 0.7597, 0.3532, 0.3257], ["O", 0.5948, 0.4506, 0.3356], ["O", 0.2467, 0.6451, 0.2817], ["O", 0.7468, 0.9582, 0.3268], ["O", 0.2628, 0.8761, 0.3511], ["Mg", 0.019, 0.9068, 0.2864], ["Al", 0.5435, 0.7691, 0.4143], ["Al", 0.0622, 0.1725, 0.3028], ["O", 0.6979, 0.4774, 0.7755], ["O", 0.3502, 0.7095, 0.6595], ["Al", 0.6959, 0.7892, 0.3105], ["O", 0.173, 0.8441, 0.5111], ["O", 0.4252, 0.2835, 0.8048], ["O", 0.203, 0.5657, 0.7447], ["O", 0.1162, 0.9748, 0.7578], ["O", 0.6198, 0.539, 0.4559], ["Al", 0.4086, 0.0155, 0.3258], ["O", 0.9061, 0.3116, 0.5525], ["H", 0.8843, 0.5575, 0.2149], ["H", 0.7717, 0.1704, 0.2098], ["H", 0.2028, 0.8985, 0.2208], ["H", 0.9413, 0.0548, 0.2191], ["H", 0.2183, 0.1535, 0.9094], ["H", 0.6834, 0.2758, 0.902], ["H", 0.9706, 0.8387, 0.8864], ["H", 0.8981, 0.4463, 0.8193]]}, "definitions": "The barrier for holes is the channel's valence edge less the insulator's, and that for electrons is the insulator's conduction edge less the channel's. By our own rule, the glass's valence edge passes over one filled level for every 20 anions, which in oxides usually puts it 0.2 to 0.7 eV under the highest, and with nitrogen can put it further. Its conduction edge passes over up to as many empty levels that are spread over fewer than ten atoms.", "run_times": ["r²SCAN and HSE06 on the channel in our DFT code, 2 runs (3 to 12 atoms): 24 to 45 s each on 16 vCPUs (AMD EPYC, Intel Xeon).", "melt, quench and vibrations of the glass with PET-MAD, 6 runs (127 atoms): 1,155 to 2,069 s each on 4 vCPUs (AMD EPYC, Intel Xeon).", "r²SCAN relaxation of the glass in our DFT code, 6 runs (127 atoms): 81 to 301 s each on 16 vCPUs (AMD EPYC, Intel Xeon).", "levels of the glass in our DFT code, once with HSE06 and twice with dielectric-dependent PBE0, 6 runs (127 atoms): 262 to 543 s each on 16 vCPUs (Intel Xeon).", "melt and quench of the film with PET-MAD, 16 runs (160 atoms): 1,743 to 3,403 s each on 4 vCPUs (AMD EPYC, Intel Xeon).", "relaxation of the sheet on the film with PET-MAD and D3, 16 runs (196 atoms): 512 to 1,258 s each on 4 vCPUs (AMD EPYC).", "r²SCAN+rVV10 relaxation of the stack in our DFT code, 16 runs (196 atoms): 67 to 188 s each on 16 vCPUs (AMD EPYC, Intel Xeon)."]}